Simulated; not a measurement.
{"formula": "TaFe2B2", "space_group": "I4/mmm", "property": "magnetocrystalline anisotropy and orbital moments", "method": {"name": "r²SCAN with spin–orbit coupling, in the projected form, by second variation, summed by tetrahedra", "program": "dft", "known_error": "On 20 ferromagnetic metals in our tests, given their measured structures and orders, it had the measured easy direction for 16 and the anisotropy constant within a factor of two for 10, but another order can reverse its sign. r²SCAN has no unique form for spins that can tilt. On 60 random magnets with small cells, in the DFT code but with smearing, older PAW data and coarser k-meshes, the spin–orbit part in its multicollinear form, which we trust less, differed from the projected form's by a median of 21%, and had the other sign for 6. In the projected form, second variation came within 10% of self-consistent runs for 56 of the 58 of those that had both."}, "notes": ["The anisotropy is for 0 K, and includes the dipolar energy. We haven't tested the orbital moments against measurements.", "The remaining notes are on the crystal's structure and ground state.", "r²SCAN puts the magnetic metals Cr, Fe and Co too low in energy beside many of their compounds, so one that has been made can seem unstable, most of all where that element is among its competing phases.", "r²SCAN can give a metal moments that are too large, or that the real one lacks, and can choose the wrong order."], "caution": "Some of these results are doubtful; see the notes after them.", "values": {"anisotropy_constant_MJ_per_m3": -0.37, "anisotropy_energy_meV_per_magnetic_atom": -0.058, "easy_plane_at_right_angles_to": "c", "direction_is_clear_of_the_k_point_error": true, "field_that_turns_it_out_of_the_plane_T": 0.94, "spin_magnetisation_T": 1.0, "orbital_moments_μB": {"spins along c": {"Ta": 0.01, "Fe": 0.042, "B": 0.004}, "spins along a": {"Ta": 0.006, "Fe": 0.063, "B": -0.004}}}, "structure": {"cell": {"a": 3.296, "c": 9.189}, "sites": [["Ta", "2a", 0, 0, 0], ["Fe", "4d", 0, 0.5, 0.25], ["B", "4e", 0, 0, 0.4054]], "relaxed_in": "r²SCAN", "starting_structure": "a calculated one from the Alexandria database"}, "ground_state": {"method": "r²SCAN", "program": "dft", "energy_above_hull_meV_per_atom": 55, "magnetic_order": "ferromagnetic", "kind_of_order_is_decided_in_this_method": false}, "notes_on_the_results": {"notes": ["Spin–orbit coupling is added to the collinear state by second variation. In r²SCAN the spin moments within atomic spheres are Fe 2.15, B −0.04 μB.", "The spins lie in the plane at right angles to c. Along c they cost 0.058 meV per magnetic atom more, so K = −0.374 MJ/m³, to within about 0.040 from the k-points and how they are summed.", "In meV per magnetic atom, the energy along a less that along c is made of +0.001 from spin–orbit coupling in second variation with smearing, +0.012 from removing the smearing and −0.072 from the dipolar fields between the atoms (without a sample's shape). Half the change in each element's spin–orbit energy is Ta −0.125, Fe +0.120, B +0.001. That splits what two elements cause together equally between them, and would add up to the first part if second order were exact. The shares leave out what removing the smearing adds, so they are at best a rough guide to which element causes the anisotropy.", "Orbital moments are means over a site's atoms, projected on orthogonalised (Löwdin) atomic orbitals, in second variation, and positive where parallel to the atom's spin.", "As a magnet it has no easy axis, and so no magnetic hardness.", "The elements' parts nearly cancel, so second variation may be far off a self-consistent result.", "The dipolar part is summed over the spin density of the run without spin–orbit coupling. It leaves out each atom's field on itself, taking an atom to be all the points that lie nearest to it. With touching spheres as the atoms, it would be −0.071 meV per magnetic atom, in place of −0.072.", "In its projected form, r²SCAN sees the spin density only along the direction that is being tested, so a tilt of the spins away from that direction has no exchange field.", "By the DFT code's own check, second variation's spin–orbit part may be off even in sign, through terms of higher order in the coupling or too coarse a k-mesh.", "The finest k-mesh has 23,328 points. The directions' energies are summed on it by tetrahedra, which have no smearing but converge more slowly with the k-mesh. The density, the spin and orbital moments and the elements' shares have a Gaussian smearing of 0.1 eV. The PAW data and the cutoff, of 561 eV, are the defaults of the DFT code.", "The remaining notes are on the crystal's structure and ground state.", "The magnetic order is undecided, since the lowest states are too close to rank with confidence."]}, "run_times": {"this_property": ["r²SCAN single point (5 atoms, 864 k-points, spin-polarised): 8 s on 4 vCPUs (Intel Xeon).", "NumPy and SciPy, dipolar sum over the spin density: 1 s on 4 vCPUs (Intel Xeon).", "r²SCAN single point with force-theorem magnetic anisotropy, continued from the converged state, 2 runs (5 atoms, 864 k-points, spin-polarised): 60 s (6,912-point k-mesh for the non-self-consistent bands) and 2.7 min (23,328-point k-mesh for the non-self-consistent bands) on 4 vCPUs (Intel Xeon).", "Together these used 15 vCPU-minutes."]}}